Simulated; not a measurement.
{"formula": "BaSrCa4", "space_group": "F-43m", "property": "relaxed structure and formation energy", "method": {"name": "r²SCAN", "program": "dft", "known_error": "On alloys and other crystals with few anions or none in our tests, it missed measured formation enthalpies by 0.05 eV per atom and volumes by 1.5% on average. Its competing phases and elements may have used any of our builds. Put on one zero, their energies agreed within 0.13 meV per atom in nine of ten, but about one magnetic run in fifty ended in another state."}, "notes": ["A learned potential took the relaxation's first steps, and DFT finished it. No distortion of lower symmetry was looked for, except any that an order of spins or orbitals brings, so the crystal may be unstable against one.", "The hull is built from a list of measured and predicted phases of these elements, in the same method. Most of those were relaxed by a learned potential and then loosely by DFT, which in a few left the potential's cell as it was.", "The states at the Fermi level are averaged over about 0.1 eV.", "The formation energy is relative to bcc Ba, fcc Sr (ferromagnetic in r²SCAN, unlike the real metal; the moments lower that metal by about 8 meV per Sr atom) and fcc Ca.", "Our list of phases has no other structure of this formula, so none was compared."], "caution": "Some of these results are doubtful; see the notes after them.", "values": {"formation_energy_eV_per_atom": -0.014, "energy_above_hull_meV_per_atom": 0, "cohesive_energy_eV_per_atom": 2.04, "band_gap_eV": 0.0, "states_at_fermi_level_per_eV_per_atom": 0.38, "unenhanced_sommerfeld_coefficient_mJ_per_K2_per_mol_of_atoms": 0.89, "density_g_per_cm3": 2.08, "volume_Å3_per_atom": 51.31, "magnetic_order": "ferrimagnetic", "kind_of_order_is_decided_in_this_method": true, "net_moment_μB_per_formula_unit": 0.02, "dimensions_of_bonding": 3, "is_polar": false, "nearest_neighbours_Å": {"Ca–Ca": 3.78, "Ba–Ca": 4.44, "Sr–Ca": 4.44}, "neighbours": {"Ba": "12 Ca at 4.44 Å and 4 Sr at 4.64 Å", "Sr": "12 Ca at 4.44 Å and 4 Ba at 4.64 Å", "Ca": "6 Ca (3 at 3.78 and 3 at 3.80 Å), 3 Sr at 4.44 Å and 3 Ba at 4.44 Å [icosahedron]"}, "lowest_mixture_of_other_formulas": [{"formula": "Ca", "share_of_atoms": 0.596}, {"formula": "Sr2Ca", "space_group": "P-3m1", "share_of_atoms": 0.211, "formation_energy_eV_per_atom": -0.01, "structure_is_from": "our own calculations"}, {"formula": "Ba13Sr2", "space_group": "P-1", "share_of_atoms": 0.192, "formation_energy_eV_per_atom": -0.022, "structure_is_from": "Alexandria"}], "energy_above_that_mixture_meV_per_atom": -8}, "structure": {"cell": {"a": 10.719}, "sites": [["Ba", "4a", 0, 0, 0], ["Sr", "4c", 0.25, 0.25, 0.25], ["Ca", "16e", 0.6247, 0.6247, 0.6247]], "relaxed_in": "r²SCAN", "before_relaxation": {"source": "a calculated one from the Alexandria database", "space_group": "F-43m", "cell": {"a": 10.597}, "sites": [["Ba", "4a", 0, 0, 0], ["Sr", "4c", 0.25, 0.25, 0.25], ["Ca", "16e", 0.6248, 0.6248, 0.6248]]}}, "notes_on_the_results": {"notes": ["The relaxed crystal is itself among the listed phases, one from Alexandria.", "DFT often gives a metal weak moments that the real one lacks, so this one's may not be real."]}, "run_times": {"relaxation_and_ground_state": ["The learned potential PET-MAD, first guess at the structure, which DFT may not use (6 atoms): 14 s on 4 vCPUs (AMD EPYC).", "r²SCAN single point, 8 runs: from 7 s (6 atoms, 5×5×5 k-mesh, light settings) to 37 s (12 atoms, 64 k-points, spin-polarised, light settings) on 4 vCPUs (AMD EPYC), summing to 2.6 min.", "r²SCAN single point (24 atoms, 64 k-points, spin-polarised, light settings): 48 s on 16 vCPUs (AMD EPYC).", "r²SCAN relaxation, 2 runs (6 atoms): 15 s (7×7×7 k-mesh, 3 steps) and 33 s (5×5×5 k-mesh, spin-polarised, 4 steps) on 4 vCPUs (AMD EPYC).", "r²SCAN relaxation, 3 runs (spin-polarised): from 11 s (6 atoms, 7×7×7 k-mesh, 2 steps) to 39 s (12 atoms, 150 k-points, 2 steps) on 16 vCPUs (AMD EPYC), summing to 82 s.", "r²SCAN single point with band energies (6 atoms, 7×7×7 k-mesh, bands at 47 k-points, spin-polarised): 19 s on 16 vCPUs (AMD EPYC).", "Together these used 54 vCPU-minutes."]}}